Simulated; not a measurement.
{"material": "amorphous Ti₆₀Ta₂₀Zr₂₀", "nominal_atomic_percent": {"Ta": 20.0, "Ti": 60.0, "Zr": 20.0}, "how_its_cells_were_made": "The learned potential PET-MAD-S 1.6 cooled 6 melts of about 100 atoms (starting temperature 1800 to 2000 K) at 16 to 130 K/ps, with its pressure corrected to DFT's, to 45% of their starting temperature, and then to 300 K in a few ps. VASP, in r²SCAN at one k-point, without spin, then relaxed each glass's atoms and volume at 0 K. So fast a quench leaves more disorder than a real glass has, and the composition may really crystallise or unmix.", "cells": 3, "density": {"method": "The volume that VASP's r²SCAN gave after the learned potential's quench.", "known_error": "Against 31 measured amorphous metals it was 3% high on average, and its root-mean-square error in a change was 9%.", "g_per_cm3": 7.38}, "resistivity": {"method": "Calculated by the Kubo–Greenwood formula, in r²SCAN without spin, by our plane-wave PAW DFT code, at 500 eV on a shifted 3×3×3 mesh. The formula's delta function is broadened to a half-width of 0.1 eV at 1/e of its height. The cells' conductivities are averaged over the axes and then over the cells. The structure is VASP's relaxed one, with no thermal motion, so the temperature enters only by the Fermi function. Spin–orbit coupling, localisation beyond the cell, and a real sample's impurities, voids and surfaces are left out.", "known_error": "It narrowly missed our bar on 93 measured amorphous metals with under 40% of Mn, Fe and Co. It was about 10% low on average, and the root-mean-square error of the logarithm was 26% (32% among films), against 53% for one constant. By a split made afterwards, the 71 that are based on transition metals give 21% against 28%, with 83% of clearly different pairs in the right order, where our bar is 85%. All ten that measure over 300 µΩ cm came out at 0.4 to 0.7 of that. Only one of the 93 held nitrogen, and none was a boride or phosphide of an early transition metal.", "numerical_tests": "In tests on other cells, a 4×4×4 mesh moved seven resistivities by −2 to +7%. In PBEsol, 200 atoms moved three glasses' by about 1%, and raised a better conductor's by 19%. Our own sum on VASP's matrix elements agreed within 3% in three cells, in r²SCAN and PBEsol.", "cautions": ["Some of these results are doubtful; see the notes after them."], "at_300_k_microohm_cm": 159.0, "its_standard_error_over_the_cells": 0.4, "by_cell_microohm_cm": {"1": 159.0, "2": 158.0, "3": 158.0}, "at_other_broadenings_microohm_cm": {"0.05 eV": 162.0, "0.2 eV": 155.0, "0.4 eV": 149.0}, "notes_on_the_results": {"cautions": ["In cells 2 and 3, Bragg reflections are stronger than in most of our glasses, and such partial order can lower the resistivity.", "In cell 2, the program found no broadening at which the conductivity is level at 300 K.", "Among the checked alloys that were calculated at 100 to 200 µΩ cm, one constant did as well as this method (22%), so a small difference from another such alloy may not be real."]}}, "thermal_conductivity": {"method": "The electrons' part is from the same Kubo–Greenwood sums, in r²SCAN without spin, by our plane-wave PAW DFT code. The vibrations' part is by the harmonic theory of Allen and Feldman, in r²SCAN without spin, by our plane-wave PAW DFT code. That relaxed the atoms of cells 1 and 2 again, and found the force constants by perturbation theory, at 500 eV and Γ with the levels smeared by 0.2 eV. They were interpolated to 4×4×4 wavevectors, and the theory's delta function was given a standard deviation of 0.52 meV. The structure is frozen at every temperature. Anharmonicity and the long free paths of sound waves are left out.", "known_error": "It failed our check on 17 totals from laboratories, with a root-mean-square error of the logarithm of 44%, against 42% for a guess from one resistivity for all. Without one paper's three Fe–Sn films, whose values are indirect, those are 27 and 39%. By a split made afterwards, the seven non-magnetic ones, all bulk glasses of Zr or Pd, give 9 and 15%, but are too few to judge by. The electrons' part has the resistivity's error. In five non-magnetic glasses the vibrations' part was 0.4 to 0.8 of what the measured total leaves after the Wiedemann–Franz law. Only room temperature was compared.", "total_at_300_k_w_per_m_k": 5.18, "electrons_part_at_300_k_w_per_m_k": 4.6, "their_lorenz_number_v2_per_k2": 2.43e-08, "vibrations_part_at_300_k_w_per_m_k": 0.58, "total_by_temperature_w_per_m_k": {"100 K": 2.0, "150 K": 2.84, "200 K": 3.63, "250 K": 4.41, "300 K": 5.18, "400 K": 6.73, "500 K": 8.28, "600 K": 9.87}}, "thermopower": {"method": "The same Kubo–Greenwood sums, in r²SCAN without spin, by our plane-wave PAW DFT code.", "known_error": "It isn't converged in the mesh or the broadening, and halving or doubling that flipped its sign in about a third of 270 alloys. In three papers' nine glasses, eight of them based on Ca or Ga, its sign was right, and its root-mean-square error was 4 µV/K, against 6 for guessing zero. It didn't follow their changes with composition.", "at_300_k_microvolt_per_k": 3.1, "its_standard_error_over_the_cells": 2.0, "at_other_broadenings_microvolt_per_k": {"0.05 eV": 3.8, "0.2 eV": 2.8}}, "density_of_states": {"method": "Our sums over the same levels, in r²SCAN without spin, by our plane-wave PAW DFT code, each broadened by exp(−x²/s²) with s = 0.15 eV, and counting both spins.", "known_error": "It wasn't checked against measurements. A measured Sommerfeld coefficient is larger than the bare one, by the electrons' coupling to vibrations and spins.", "at_the_fermi_level_per_ev_and_atom": 1.2, "bare_sommerfeld_coefficient_mj_per_k2_and_mole_of_atoms": 2.9, "by_depth_below_the_fermi_level_per_ev_and_atom": {"0.5 eV": 1.49, "1 eV": 1.5, "1.5 eV": 1.17, "2 eV": 0.81, "2.5 eV": 0.95, "3 eV": 0.76, "3.5 eV": 0.34, "4 eV": 0.25, "4.5 eV": 0.16, "5 eV": 0.12, "5.5 eV": 0.1, "6 eV": 0.06, "6.5 eV": 0.04, "7 eV": 0.0, "7.5 eV": 0.0, "8 eV": 0.0}}, "thermodynamics": {"method": "Our harmonic sums over the modes of cells 1 and 2, in r²SCAN without spin, by our plane-wave PAW DFT code, at constant volume and with no part for electrons or spins.", "known_error": "They weren't checked against measurements. They leave out anharmonicity, expansion, the glass transition and the configurational entropy.", "heat_capacity_j_per_g_k": {"100 K": 0.198, "150 K": 0.245, "200 K": 0.266, "250 K": 0.278, "300 K": 0.284, "400 K": 0.291, "500 K": 0.294, "600 K": 0.296}, "vibrational_entropy_at_300_k_j_per_k_and_mole_of_atoms": 35.8, "zero_point_energy_mev_per_atom": 29.1}, "notes_on_the_results": {"remarks": ["2 of the 6 melts showed Bragg peaks at first, and ended amorphous only when cooled again, faster.", "3 of the 6 melts ended with crystallites or stacked layers, and are left out."]}, "run_times": ["r²SCAN ground state and Kubo–Greenwood sums in our DFT code, 3 runs (100 atoms): 398 to 418 s each on 16 vCPUs (AMD EPYC).", "r²SCAN relaxation, perturbation theory and Allen–Feldman sums in our DFT code, 2 runs (100 atoms): 3,654 to 3,736 s each on 16 vCPUs (AMD EPYC)."]}